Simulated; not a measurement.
{"material": "Al₀.₈₁₂₅Ga₀.₁₈₇₅N/Al₀.₂₅Ga₀.₇₅N on AlN(0001)", "family": "junctions of wurtzite nitrides and oxides", "design": {"substrate": "AlN", "face": "0001", "first": "Al0.8125Ga0.1875N", "second": "Al0.25Ga0.75N"}, "junction": "Al₀.₈₁₂₅Ga₀.₁₈₇₅N/Al₀.₂₅Ga₀.₇₅N on AlN(0001)", "substrate": "AlN", "face": "0001", "method": "VASP. Each layer is strained to the substrate's lattice and relaxed in r²SCAN+rVV10. Its band edges are HSE06's, plus the shift that spin–orbit coupling gives the valence edge in r²SCAN. A superlattice of the two, relaxed in r²SCAN, lines them up. An alloy's conduction edge is the centre of its lowest unfolded valley.", "check_against_measurements": {"summary": "Against ten measured wurtzite junctions, all with GaN or ZnO as one side, changes in the barrier for holes were worse than predicting none. That comes from ScAlN on GaN, which missed a second-hand value (Jin et al., 2020, as quoted by Lonergan et al., 2026) by 0.79 eV. Our DFT code gives the same barrier within 0.01, and the cause is unchecked. Scandium was left out of these rules after that was seen. The other nine missed by 0.07 on average, where their measured barriers average only 0.11 and none is over 0.25, so they miss the bar too. Of four barriers for electrons, two came out at about half the measured value, and one at over twice it. Larger barriers are unchecked, and the gaps weren't scored.", "properties": {"barrier for electrons": {"bar": "missed, with only four measured junctions against the six needed, which were 0.18 eV off on barriers that average 0.33", "least_change_taken_as_resolved": "0.35 eV"}, "barrier for holes": {"bar": "missed, with an error in a change of 0.25 eV, or 0.09 without one junction with scandium, where predicting no change has 0.17 and the bar is half of that", "least_change_taken_as_resolved": "0.35 eV"}}, "failed": {"barrier for holes, counting one junction with scandium, which was then left out of the family": "an error in a change of 0.25 eV, against a bar of 0.09 and 0.17 for predicting no change"}}, "limits": "The atoms are at rest and the interfaces abrupt. Each layer is taken as coherent and uniform, whether or not it could be grown so. This method's gaps are mostly too small, by up to about 0.3 eV in cubic III–V compounds, 0.5 in cubic II–VI ones and 0.9 in ZnO, so it can close a narrow gap that is really open. On this polar face the layers' polarisation gives them fields. The barriers are the steps at the interfaces, without those. An alloy's small cell can split its top valence bands without any strain, which lifts its valence edge. The small cell also mixes the valleys, so the conduction edge can lie 0.3 eV above the cell's lowest level, and is then uncertain by about 0.1. The line-up is the mean over two cuts of the alloy's cell, of which the first is shown.", "definition": "A barrier is the step in energy that a carrier meets in passing from the first layer into the second, as the mean of the superlattice's two interfaces. For electrons it is the second layer's conduction edge less the first's, and for holes the first layer's valence edge less the second's.", "barriers_eV": {"HSE06": {"electrons": -0.767, "holes": -0.559}, "HSE06 with spin–orbit coupling": {"electrons": -0.767, "holes": -0.557}}, "alignment_as_calculated": "of type I, with both carriers in the second layer", "fields_along_0001_in_the_superlattices_layers_MV_per_cm": [3.2, -3.3], "first_layer": {"material": "Al0.8125Ga0.1875N", "cell": "one special quasirandom structure of 32 atoms", "unstrained_a_by_Vegards_law_A": 3.117, "mean_strain_in_plane_percent": -0.48, "strain_along_growth_axis_percent": 0.36, "mean_tensile_stress_in_plane_GPa": -2.2, "mean_bond_lengths_A": {"Al–N": 1.886, "Ga–N": 1.936}, "band_gap_eV": {"HSE06": 5.183, "HSE06 with spin–orbit coupling": 5.18}, "HSE06_valleys_above_conduction_edge_eV": {"Γ": [0.0], "U": [0.96, 0.95, 0.95], "K": [1.15], "M": [1.86, 1.8, 1.8]}, "r2SCAN_splitting_of_top_two_valence_bands_by_strain_and_the_cells_low_symmetry_eV": 0.014, "structure_before_relaxing": {"cell_A": [[6.204, 0.0, 0.0], [-3.102, 5.373, 0.0], [0.0, 0.0, 10.049]], "symbols": ["Al", "N", "Al", "N", "Al", "N", "Al", "N", "Al", "N", "Al", "N", "Al", "N", "Ga", "N", "Ga", "N", "Al", "N", "Al", "N", "Al", "N", "Ga", "N", "Al", "N", "Al", "N", "Al", "N"], "positions_A": [[-0.0, 1.791, 1.256], [-0.0, 1.791, 3.14], [1.551, 0.895, 3.768], [1.551, 0.895, 0.628], [-0.0, 1.791, 6.281], [-0.0, 1.791, 8.165], [1.551, 0.895, 8.793], [1.551, 0.895, 5.653], [-1.551, 4.477, 1.256], [-1.551, 4.477, 3.14], [-0.0, 3.582, 3.768], [-0.0, 3.582, 0.628], [-1.551, 4.477, 6.281], [-1.551, 4.477, 8.165], [-0.0, 3.582, 8.793], [-0.0, 3.582, 5.653], [3.102, 1.791, 1.256], [3.102, 1.791, 3.14], [4.653, 0.895, 3.768], [4.653, 0.895, 0.628], [3.102, 1.791, 6.281], [3.102, 1.791, 8.165], [4.653, 0.895, 8.793], [4.653, 0.895, 5.653], [1.551, 4.477, 1.256], [1.551, 4.477, 3.14], [3.102, 3.582, 3.768], [3.102, 3.582, 0.628], [1.551, 4.477, 6.281], [1.551, 4.477, 8.165], [3.102, 3.582, 8.793], [3.102, 3.582, 5.653]]}, "structure_after_relaxing": {"cell_A": [[6.204, 0.0, 0.0], [-3.102, 5.373, 0.0], [0.0, 0.0, 10.056]], "symbols": ["Al", "N", "Al", "N", "Al", "N", "Al", "N", "Al", "N", "Al", "N", "Al", "N", "Ga", "N", "Ga", "N", "Al", "N", "Al", "N", "Al", "N", "Ga", "N", "Al", "N", "Al", "N", "Al", "N"], "positions_A": [[0.002, 1.785, 1.258], [-0.001, 1.787, 3.159], [1.547, 0.893, 3.771], [1.517, 0.876, 0.622], [0.001, 1.789, 6.264], [0.003, 1.753, 8.15], [1.548, 0.894, 8.776], [1.551, 0.895, 5.663], [-1.556, 4.482, 1.258], [-1.555, 4.479, 3.159], [-0.006, 3.578, 3.767], [-0.032, 3.563, 0.682], [-1.552, 4.479, 6.264], [-1.583, 4.499, 8.15], [-0.003, 3.58, 8.783], [-0.003, 3.58, 5.667], [3.103, 1.792, 1.252], [3.103, 1.791, 3.209], [4.657, 0.9, 3.784], [4.688, 0.916, 0.598], [3.1, 1.79, 6.272], [3.098, 1.789, 8.176], [4.654, 0.897, 8.762], [4.652, 0.899, 5.674], [1.559, 4.482, 1.266], [1.554, 4.479, 3.22], [3.108, 3.583, 3.784], [3.137, 3.602, 0.598], [1.551, 4.477, 6.26], [1.581, 4.495, 8.153], [3.104, 3.582, 8.762], [3.104, 3.58, 5.674]]}}, "second_layer": {"material": "Al0.25Ga0.75N", "cell": "one special quasirandom structure of 32 atoms", "unstrained_a_by_Vegards_law_A": 3.162, "mean_strain_in_plane_percent": -1.9, "strain_along_growth_axis_percent": 1.06, "mean_tensile_stress_in_plane_GPa": -9.1, "mean_bond_lengths_A": {"Al–N": 1.876, "Ga–N": 1.927}, "band_gap_eV": {"HSE06": 3.856, "HSE06 with spin–orbit coupling": 3.856}, "HSE06_valleys_above_conduction_edge_eV": {"Γ": [0.0], "U": [1.67, 1.66, 1.65], "K": [2.16], "M": [2.83, 2.79, 2.8]}, "r2SCAN_splitting_of_top_two_valence_bands_by_strain_and_the_cells_low_symmetry_eV": 0.017, "structure_before_relaxing": {"cell_A": [[6.204, 0.0, 0.0], [-3.102, 5.373, 0.0], [0.0, 0.0, 10.375]], "symbols": ["Al", "N", "Ga", "N", "Ga", "N", "Ga", "N", "Ga", "N", "Al", "N", "Ga", "N", "Ga", "N", "Ga", "N", "Ga", "N", "Al", "N", "Ga", "N", "Ga", "N", "Ga", "N", "Al", "N", "Ga", "N"], "positions_A": [[-0.0, 1.791, 1.297], [-0.0, 1.791, 3.242], [1.551, 0.895, 3.89], [1.551, 0.895, 0.648], [-0.0, 1.791, 6.484], [-0.0, 1.791, 8.429], [1.551, 0.895, 9.078], [1.551, 0.895, 5.836], [-1.551, 4.477, 1.297], [-1.551, 4.477, 3.242], [-0.0, 3.582, 3.89], [-0.0, 3.582, 0.648], [-1.551, 4.477, 6.484], [-1.551, 4.477, 8.429], [-0.0, 3.582, 9.078], [-0.0, 3.582, 5.836], [3.102, 1.791, 1.297], [3.102, 1.791, 3.242], [4.653, 0.895, 3.89], [4.653, 0.895, 0.648], [3.102, 1.791, 6.484], [3.102, 1.791, 8.429], [4.653, 0.895, 9.078], [4.653, 0.895, 5.836], [1.551, 4.477, 1.297], [1.551, 4.477, 3.242], [3.102, 3.582, 3.89], [3.102, 3.582, 0.648], [1.551, 4.477, 6.484], [1.551, 4.477, 8.429], [3.102, 3.582, 9.078], [3.102, 3.582, 5.836]]}, "structure_after_relaxing": {"cell_A": [[6.204, 0.0, 0.0], [-3.102, 5.373, 0.0], [0.0, 0.0, 10.365]], "symbols": ["Al", "N", "Ga", "N", "Ga", "N", "Ga", "N", "Ga", "N", "Al", "N", "Ga", "N", "Ga", "N", "Ga", "N", "Ga", "N", "Al", "N", "Ga", "N", "Ga", "N", "Ga", "N", "Al", "N", "Ga", "N"], "positions_A": [[-0.002, 1.793, 1.306], [-0.004, 1.829, 3.203], [1.545, 0.9, 3.894], [1.516, 0.914, 0.665], [0.0, 1.798, 6.476], [0.0, 1.793, 8.41], [1.554, 0.9, 9.08], [1.584, 0.917, 5.835], [-1.55, 4.475, 1.313], [-1.522, 4.456, 3.264], [0.001, 3.575, 3.888], [0.002, 3.544, 0.659], [-1.541, 4.475, 6.475], [-1.545, 4.478, 8.415], [0.008, 3.583, 9.082], [0.035, 3.599, 5.776], [3.104, 1.791, 1.302], [3.104, 1.794, 3.235], [4.657, 0.898, 3.906], [4.688, 0.912, 0.654], [3.104, 1.79, 6.479], [3.102, 1.787, 8.366], [4.65, 0.891, 9.067], [4.621, 0.878, 5.858], [1.549, 4.478, 1.316], [1.52, 4.459, 3.258], [3.099, 3.582, 3.92], [3.099, 3.584, 0.631], [1.544, 4.475, 6.464], [1.545, 4.477, 8.354], [3.094, 3.58, 9.054], [3.07, 3.562, 5.87]]}}, "superlattice_before_relaxing": {"cell_A": [[6.204, 0.0, 0.0], [-3.102, 5.373, 0.0], [0.0, 0.0, 30.631]], "symbols": ["Al", "N", "Al", "N", "Al", "N", "Al", "N", "Al", "N", "Al", "N", "Al", "N", "Ga", "N", "Ga", "N", "Al", "N", "Al", "N", "Al", "N", "Ga", "N", "Al", "N", "Al", "N", "Al", "N", "Al", "N", "Al", "N", "Al", "N", "Al", "N", "Ga", "N", "Al", "N", "Ga", "N", "Al", "N", "Al", "N", "Ga", "N", "Ga", "N", "Ga", "N", "Ga", "N", "Al", "N", "Ga", "N", "Ga", "N", "Ga", "N", "Ga", "N", "Al", "N", "Ga", "N", "Ga", "N", "Ga", "N", "Al", "N", "Ga", "N", "Al", "N", "Ga", "N", "Ga", "N", "Al", "N", "Ga", "N", "Ga", "N", "Ga", "N", "Ga", "N"], "positions_A": [[0.002, 1.785, 1.258], [-0.001, 1.787, 3.159], [1.547, 0.893, 3.771], [1.517, 0.876, 0.622], [0.001, 1.789, 6.264], [0.003, 1.753, 8.15], [1.548, 0.894, 8.776], [1.551, 0.895, 5.663], [-1.556, 4.482, 1.258], [-1.555, 4.479, 3.159], [-0.006, 3.578, 3.767], [-0.032, 3.563, 0.682], [-1.552, 4.479, 6.264], [-1.583, 4.499, 8.15], [-0.003, 3.58, 8.783], [-0.003, 3.58, 5.667], [3.103, 1.792, 1.252], [3.103, 1.791, 3.209], [4.657, 0.9, 3.784], [4.688, 0.916, 0.598], [3.1, 1.79, 6.272], [3.098, 1.789, 8.176], [4.654, 0.897, 8.762], [4.652, 0.899, 5.674], [1.559, 4.482, 1.266], [1.554, 4.479, 3.22], [3.108, 3.583, 3.784], [3.137, 3.602, 0.598], [1.551, 4.477, 6.26], [1.581, 4.495, 8.153], [3.104, 3.582, 8.762], [3.104, 3.58, 5.674], [0.002, 1.785, 11.313], [-0.001, 1.787, 13.215], [1.547, 0.893, 13.826], [1.517, 0.876, 10.678], [-1.556, 4.482, 11.313], [-1.555, 4.479, 13.215], [-0.006, 3.578, 13.823], [-0.032, 3.563, 10.737], [3.103, 1.792, 11.307], [3.103, 1.791, 13.265], [4.657, 0.9, 13.84], [4.688, 0.916, 10.654], [1.559, 4.482, 11.321], [1.554, 4.479, 13.276], [3.108, 3.583, 13.84], [3.137, 3.602, 10.654], [-0.002, 1.793, 16.389], [-0.004, 1.829, 18.287], [1.545, 0.9, 18.977], [1.516, 0.914, 15.748], [0.0, 1.798, 21.56], [0.0, 1.793, 23.493], [1.554, 0.9, 24.163], [1.584, 0.917, 20.919], [-1.55, 4.475, 16.397], [-1.522, 4.456, 18.347], [0.001, 3.575, 18.971], [0.002, 3.544, 15.743], [-1.541, 4.475, 21.558], [-1.545, 4.478, 23.499], [0.008, 3.583, 24.165], [0.035, 3.599, 20.86], [3.104, 1.791, 16.386], [3.104, 1.794, 18.318], [4.657, 0.898, 18.99], [4.688, 0.912, 15.738], [3.104, 1.79, 21.562], [3.102, 1.787, 23.449], [4.65, 0.891, 24.15], [4.621, 0.878, 20.941], [1.549, 4.478, 16.399], [1.52, 4.459, 18.342], [3.099, 3.582, 19.004], [3.099, 3.584, 15.714], [1.544, 4.475, 21.548], [1.545, 4.477, 23.437], [3.094, 3.58, 24.138], [3.07, 3.562, 20.953], [-0.002, 1.793, 26.754], [-0.004, 1.829, 28.652], [1.545, 0.9, 29.342], [1.516, 0.914, 26.113], [-1.55, 4.475, 26.762], [-1.522, 4.456, 28.712], [0.001, 3.575, 29.336], [0.002, 3.544, 26.108], [3.104, 1.791, 26.75], [3.104, 1.794, 28.683], [4.657, 0.898, 29.354], [4.688, 0.912, 26.102], [1.549, 4.478, 26.764], [1.52, 4.459, 28.707], [3.099, 3.582, 29.369], [3.099, 3.584, 26.079]]}, "superlattice_after_relaxing": {"cell_A": [[6.204, 0.0, 0.0], [-3.102, 5.373, 0.0], [0.0, 0.0, 30.631]], "symbols": ["Al", "N", "Al", "N", "Al", "N", "Al", "N", "Al", "N", "Al", "N", "Al", "N", "Ga", "N", "Ga", "N", "Al", "N", "Al", "N", "Al", "N", "Ga", "N", "Al", "N", "Al", "N", "Al", "N", "Al", "N", "Al", "N", "Al", "N", "Al", "N", "Ga", "N", "Al", "N", "Ga", "N", "Al", "N", "Al", "N", "Ga", "N", "Ga", "N", "Ga", "N", "Ga", "N", "Al", "N", "Ga", "N", "Ga", "N", "Ga", "N", "Ga", "N", "Al", "N", "Ga", "N", "Ga", "N", "Ga", "N", "Al", "N", "Ga", "N", "Al", "N", "Ga", "N", "Ga", "N", "Al", "N", "Ga", "N", "Ga", "N", "Ga", "N", "Ga", "N"], "positions_A": [[0.001, 1.798, 1.274], [-0.0, 1.795, 3.169], [1.547, 0.892, 3.784], [1.513, 0.876, 0.665], [0.002, 1.788, 6.277], [0.003, 1.753, 8.156], [1.549, 0.894, 8.786], [1.55, 0.894, 5.67], [-1.543, 4.474, 1.268], [-1.547, 4.475, 3.166], [-0.005, 3.579, 3.794], [-0.038, 3.556, 0.605], [-1.552, 4.48, 6.278], [-1.583, 4.499, 8.156], [-0.003, 3.58, 8.798], [-0.002, 3.58, 5.681], [3.1, 1.789, 1.282], [3.103, 1.791, 3.227], [4.658, 0.899, 3.797], [4.69, 0.915, 0.645], [3.1, 1.79, 6.282], [3.099, 1.789, 8.179], [4.655, 0.897, 8.773], [4.654, 0.897, 5.681], [1.54, 4.472, 1.273], [1.548, 4.476, 3.225], [3.108, 3.585, 3.794], [3.135, 3.602, 0.652], [1.553, 4.478, 6.276], [1.582, 4.495, 8.161], [3.105, 3.582, 8.776], [3.105, 3.582, 5.679], [0.002, 1.783, 11.32], [-0.0, 1.786, 13.211], [1.541, 0.893, 13.84], [1.518, 0.876, 10.68], [-1.555, 4.483, 11.323], [-1.553, 4.481, 13.218], [-0.007, 3.575, 13.828], [-0.033, 3.563, 10.742], [3.103, 1.79, 11.322], [3.102, 1.789, 13.276], [4.663, 0.9, 13.851], [4.688, 0.916, 10.657], [1.558, 4.483, 11.331], [1.552, 4.48, 13.278], [3.108, 3.586, 13.84], [3.138, 3.602, 10.661], [-0.0, 1.795, 16.385], [-0.002, 1.832, 18.286], [1.545, 0.902, 18.969], [1.511, 0.911, 15.73], [0.0, 1.798, 21.547], [-0.0, 1.793, 23.486], [1.555, 0.9, 24.146], [1.585, 0.918, 20.915], [-1.547, 4.475, 16.397], [-1.519, 4.457, 18.348], [0.003, 3.576, 18.964], [-0.004, 3.54, 15.718], [-1.542, 4.475, 21.544], [-1.546, 4.478, 23.491], [0.008, 3.584, 24.148], [0.037, 3.599, 20.856], [3.102, 1.79, 16.374], [3.103, 1.793, 18.312], [4.657, 0.898, 18.974], [4.692, 0.915, 15.735], [3.106, 1.791, 21.548], [3.103, 1.788, 23.44], [4.65, 0.891, 24.138], [4.621, 0.878, 20.933], [1.546, 4.475, 16.385], [1.518, 4.459, 18.334], [3.098, 3.582, 18.989], [3.105, 3.587, 15.714], [1.546, 4.476, 21.534], [1.546, 4.478, 23.429], [3.094, 3.58, 24.125], [3.07, 3.562, 20.945], [-0.0, 1.794, 26.737], [0.0, 1.833, 28.636], [1.538, 0.897, 29.338], [1.516, 0.915, 26.101], [-1.548, 4.477, 26.742], [-1.516, 4.459, 28.694], [-0.005, 3.572, 29.329], [0.003, 3.544, 26.096], [3.101, 1.789, 26.742], [3.099, 1.79, 28.685], [4.663, 0.901, 29.331], [4.687, 0.912, 26.099], [1.547, 4.476, 26.754], [1.514, 4.457, 28.708], [3.104, 3.586, 29.341], [3.098, 3.583, 26.075]]}, "run_times": ["r²SCAN+rVV10 relaxation of a strained layer in VASP, 2 runs (32 atoms): 638 to 1,080 s each on 16 vCPUs (AMD EPYC).", "r²SCAN and HSE06 levels of a strained layer in VASP, 2 runs (32 atoms): 1,143 to 4,783 s each on 16 vCPUs (AMD EPYC).", "r²SCAN levels of a strained layer, without and with spin–orbit coupling, in VASP, 2 runs (32 atoms): 364 to 847 s each on 16 vCPUs (AMD EPYC).", "r²SCAN relaxation of the superlattice in VASP, 2 runs (96 atoms): 896 to 939 s each on 60 vCPUs (AMD EPYC, Intel Xeon)."]}